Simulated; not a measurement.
{"material": "amorphous SiO₂/largely crystalline HfO₂ with an oxide layer of Y, at 10.9×10¹⁴ cations/cm²", "family": "thinner and thicker dipole layers between amorphous silica and largely crystalline hafnia", "design": {"dopant": "Y", "codopant": null, "share": 50, "cations": 12}, "added_cations_1e14_per_cm2": {"Y": 10.88}, "method": "Learned potentials made this structure. NEP89 quenched the two films, and PET-MAD relaxed them, and then, with every mass set to 25 u, melted the middle of the stack at 5000 K, held it at 3200 K for 4.5 ps, cooled it to 1400 K in 9 ps and then to 100 K, and relaxed it. r²SCAN at 500 eV (PAW, Γ point, dipole correction) then relaxed it for up to 12 steps, towards 0.12 eV/Å. Atoms tagged 0 stayed where the potentials put them, and those tagged 2 moved as one body. The undoped stacks' and crystalline oxides' values were calculated beforehand in the DFT code, with the same PAW files. A threshold shift is the vacuum step of a blank, which is the same stack with a layer of HfO₂, less this stack's. The blank's layer has as many cations as this one. What HSE06 adds to the blank is taken from a blank with eight. No cell was tested for whether bonds still join the silica to the hafnia.", "check_against_measurements": "At this dose the method failed its check. With La, Al and Y, mean shifts from the blank were 0.37 V off, where predicting no shift gives 0.29, though the three came out in the measured order. From the stack with no layer, which wasn't the check's zero, they were 0.20 V off. The measured values were interpolated or scaled from other doses, and the other elements and quantities are unchecked at this one. Measured with Y alone, in other stacks: −0.14 V for 0.1 nm of its oxide, and −0.22 V for 0.7 nm (Zheng et al., IEEE Transactions on Electron Devices, 2022).", "limits": "There is no silicon channel, gate metal or fixed charge, and the layer was put at the interface by hand. The potentials have no explicit long-range electrostatics. PET-MAD's energies favour large dipoles more than r²SCAN's do, so it probably exaggerates differences between layers. The slab's free faces can set its gap. The melt's height is fixed by an assumed volume for each oxide, which the added thickness mostly repeats.", "note": "This is one small glass. Its step scatters from glass to glass by 0.6 to 1.2 V, depending on the layer, so only the mean of many is a prediction. A state's shares are as the DFT code divides it among the atoms, and another division would give other shares.", "zero_of_the_shifts": "The blank only adds HfO₂ to HfO₂, which should shift nothing, yet its vacuum step lies 0.41 ± 0.05 V from that of the stack with no layer, for an unknown cause. So the zero of these shifts is unsure by about that much, and those from the blank were mostly more negative than the measured ones.", "threshold_shift_of_all_cells_V": {"mean": -0.667, "standard_error": 0.079, "cells": 128, "mean_from_the_stack_with_no_layer": -0.257}, "r2SCAN": {"vacuum_step_hafnia_less_silica_eV": -1.965, "slab_gap_eV": 3.77, "highest_filled_state_shares": {"O": 0.95, "Si": 0.03, "Hf": 0.0, "Y": 0.02}, "lowest_empty_state_shares": {"O": 0.39, "Si": 0.0, "Hf": 0.6, "Y": 0.0}, "threshold_shift_V": 0.216, "largest_force_left_eV_per_angstrom": 0.07, "dopants": {"Y": {"effective_coordination_number": 5.33, "oxygen_bond_angstrom": 2.266, "share_of_its_oxygens_on_Si": 0.51, "share_of_its_oxygens_on_Hf": 0.53}}, "Si_O_Si_bridges": 37, "oxygens_on_one_Si": 22, "O_O_bonds": 0}, "structure_from_the_learned_potentials": {"cell_angstrom": [10.5, 10.5, 31.0], "elements": "O Si O O O Si Si Si Si O O Si O O O O Si O O O O O O Si O Si O O O O O Si O O O O Si O O Si O O Si O Si Si O O O Si Si Si Si O Si Si O Si O O O Si Si O O O O O O O O O O Hf O O O Hf Hf Hf O O O Hf O O O O Hf Hf Hf Hf O Hf Hf O O O O O Hf Hf O O O Hf Hf Hf O O O O O O O Hf O O O O O O O Hf O O Hf Hf Hf O O Hf O O O O Hf O O O O O O Hf O O O Y Y Y O O O Y O O O O Y Y O Y Y O Y O Y O Y O Y O O O", "tags": "100111011111110000011000110101110111101010111000010100011101000001110001222211122121211111112122112221212221222211121112211212122111221122112212111111111111111111111111111111", "positions_angstrom": [[0.97, 0.648, 11.05], [4.524, 10.298, 6.065], [1.972, 4.996, 6.611], [3.344, 0.097, 10.004], [2.308, 5.077, 11.055], [4.891, 6.459, 14.833], [3.104, 3.962, 7.181], [6.972, 8.474, 13.788], [5.516, 9.162, 11.461], [0.688, 8.221, 10.826], [4.196, 9.095, 12.371], [1.196, 9.936, 14.885], [2.592, 2.59, 10.166], [6.962, 2.327, 10.42], [4.598, 0.019, 7.703], [3.506, 0.895, 5.402], [0.924, 6.164, 7.076], [7.426, 4.479, 6.458], [9.435, 8.549, 8.775], [8.573, 8.619, 14.086], [6.092, 0.213, 11.511], [1.912, 10.171, 7.006], [0.801, 6.593, 8.645], [9.848, 1.529, 6.409], [0.556, 9.403, 16.308], [4.009, 8.034, 17.424], [3.828, 8.836, 5.841], [8.465, 0.882, 12.393], [4.62, 3.964, 6.514], [10.118, 4.354, 11.03], [7.098, 1.442, 19.609], [10.357, 7.506, 9.643], [3.237, 8.404, 8.359], [2.508, 7.83, 18.014], [4.624, 9.515, 17.304], [6.705, 8.286, 12.183], [0.906, 4.73, 11.99], [7.57, 10.186, 7.658], [8.86, 4.856, 17.101], [2.565, 8.672, 6.885], [3.082, 1.352, 12.43], [9.697, 3.078, 6.816], [9.232, 3.348, 16.634], [0.138, 0.553, 14.255], [2.48, 1.16, 10.939], [2.15, 1.126, 6.284], [9.974, 0.565, 7.722], [9.91, 5.659, 6.692], [6.497, 2.114, 7.045], [3.262, 4.046, 10.195], [7.138, 0.727, 6.474], [7.501, 0.956, 11.089], [8.919, 4.444, 7.164], [8.658, 4.427, 8.782], [4.135, 9.626, 8.988], [6.29, 3.813, 10.221], [5.286, 8.863, 9.875], [8.86, 5.033, 10.282], [6.092, 4.233, 8.66], [1.205, 3.447, 12.862], [2.488, 2.455, 7.18], [8.942, 10.105, 8.54], [6.124, 3.7, 7.117], [1.508, 7.546, 6.402], [8.492, 1.073, 5.63], [7.378, 4.792, 10.937], [8.502, 0.131, 10.043], [9.162, 6.608, 10.269], [3.309, 4.565, 8.646], [6.03, 0.002, 5.529], [0.724, 1.404, 5.552], [4.782, 3.97, 10.828], [3.613, 2.651, 23.78], [5.363, 3.768, 24.062], [0.116, 5.178, 23.58], [5.356, 5.139, 25.531], [8.858, 6.444, 21.667], [8.846, 2.698, 20.119], [7.16, 5.365, 21.51], [7.116, 1.185, 25.171], [7.113, 10.428, 23.589], [8.602, 10.242, 16.742], [1.862, 10.389, 25.543], [5.45, 2.837, 19.918], [7.11, 7.902, 23.772], [3.768, 4.214, 19.785], [5.592, 3.812, 17.893], [0.774, 6.086, 12.823], [10.295, 0.39, 17.956], [3.673, 0.285, 21.366], [0.014, 5.234, 21.443], [0.105, 0.125, 21.455], [3.601, 5.179, 23.58], [5.843, 3.014, 15.647], [8.866, 3.767, 24.065], [8.859, 5.142, 25.532], [1.69, 9.212, 21.795], [5.402, 6.487, 21.862], [8.868, 10.389, 25.541], [5.363, 10.39, 25.545], [5.36, 9.02, 24.072], [3.729, 5.226, 21.522], [3.61, 10.427, 23.588], [3.708, 9.336, 19.985], [0.115, 2.652, 23.782], [3.606, 6.43, 25.165], [1.863, 3.769, 24.068], [7.086, 0.169, 21.444], [0.114, 10.43, 23.584], [0.109, 7.904, 23.775], [5.367, 2.332, 25.591], [1.855, 7.582, 25.595], [8.834, 3.943, 21.916], [5.375, 9.289, 21.971], [5.416, 3.946, 21.791], [3.614, 1.182, 25.171], [3.29, 6.906, 20.585], [7.284, 4.107, 19.841], [6.378, 9.863, 14.386], [1.866, 2.332, 25.598], [5.361, 7.58, 25.593], [10.469, 3.961, 19.908], [1.918, 1.273, 21.386], [7.108, 6.432, 25.161], [10.382, 1.327, 19.812], [7.106, 5.178, 23.576], [5.258, 7.896, 20.432], [8.861, 9.02, 24.068], [0.115, 1.181, 25.172], [3.917, 2.435, 15.224], [5.008, 7.083, 18.356], [1.883, 8.211, 19.919], [7.117, 2.653, 23.778], [8.856, 7.582, 25.592], [5.404, 1.354, 21.541], [0.492, 6.8, 20.244], [1.859, 9.02, 24.068], [3.608, 7.903, 23.781], [1.883, 4.36, 21.884], [0.083, 3.076, 15.832], [1.86, 5.14, 25.542], [8.864, 2.332, 25.598], [8.909, 9.315, 21.832], [0.109, 6.434, 25.165], [1.597, 0.936, 17.91], [8.258, 7.62, 17.813], [0.075, 9.398, 19.463], [8.865, 7.915, 20.052], [9.313, 8.121, 16.08], [8.099, 0.889, 14.568], [8.778, 1.326, 21.652], [3.982, 6.365, 13.556], [5.807, 1.368, 16.801], [1.656, 2.408, 14.53], [6.884, 9.302, 19.897], [3.974, 7.194, 16.017], [2.607, 0.204, 15.168], [2.588, 3.317, 17.524], [10.276, 9.899, 12.125], [1.834, 2.677, 19.504], [7.956, 2.839, 15.718], [3.578, 1.163, 17.103], [2.414, 7.383, 12.411], [5.311, 5.08, 15.651], [3.775, 4.966, 17.6], [6.96, 6.689, 19.961], [7.088, 5.644, 18.017], [6.347, 7.227, 14.653], [4.575, 0.619, 13.695], [1.262, 8.835, 13.699], [6.698, 10.292, 17.886], [3.942, 1.54, 19.462], [6.263, 2.032, 13.989], [9.239, 2.292, 17.938]]}, "structure_after_r2SCAN": {"cell_angstrom": [10.5, 10.5, 31.0], "elements": "O Si O O O Si Si Si Si O O Si O O O O Si O O O O O O Si O Si O O O O O Si O O O O Si O O Si O O Si O Si Si O O O Si Si Si Si O Si Si O Si O O O Si Si O O O O O O O O O O Hf O O O Hf Hf Hf O O O Hf O O O O Hf Hf Hf Hf O Hf Hf O O O O O Hf Hf O O O Hf Hf Hf O O O O O O O Hf O O O O O O O Hf O O Hf Hf Hf O O Hf O O O O Hf O O O O O O Hf O O O Y Y Y O O O Y O O O O Y Y O Y Y O Y O Y O Y O Y O O O", "tags": "100111011111110000011000110101110111101010111000010100011101000001110001222211122121211111112122112221212221222211121112211212122111221122112212111111111111111111111111111111", "positions_angstrom": [[0.955, 0.604, 10.941], [4.524, 10.298, 6.065], [1.972, 4.996, 6.611], [3.374, 0.079, 10.018], [2.281, 5.055, 11.005], [5.025, 6.293, 14.52], [3.104, 3.962, 7.181], [7.098, 8.342, 13.585], [5.583, 9.066, 11.347], [0.713, 8.155, 10.794], [4.275, 8.968, 12.274], [1.316, 9.768, 14.715], [2.602, 2.562, 10.148], [6.945, 2.307, 10.431], [4.598, 0.019, 7.703], [3.506, 0.895, 5.402], [0.924, 6.164, 7.076], [7.426, 4.479, 6.458], [9.435, 8.549, 8.775], [8.711, 8.472, 13.805], [6.126, 0.129, 11.467], [1.912, 10.171, 7.006], [0.801, 6.593, 8.645], [9.848, 1.529, 6.409], [0.675, 9.169, 16.108], [4.07, 7.825, 17.059], [3.828, 8.836, 5.841], [8.526, 0.836, 12.328], [4.62, 3.964, 6.514], [10.083, 4.348, 11.04], [7.194, 1.193, 19.264], [10.342, 7.485, 9.621], [3.237, 8.404, 8.359], [2.584, 7.577, 17.662], [4.68, 9.304, 16.97], [6.791, 8.178, 11.989], [0.902, 4.67, 11.964], [7.57, 10.186, 7.658], [8.999, 4.738, 16.907], [2.565, 8.672, 6.885], [3.052, 1.249, 12.404], [9.697, 3.078, 6.816], [9.332, 3.244, 16.379], [0.243, 0.404, 14.153], [2.458, 1.129, 10.904], [2.15, 1.126, 6.284], [9.974, 0.565, 7.722], [9.91, 5.659, 6.692], [6.497, 2.114, 7.045], [3.26, 4.02, 10.177], [7.138, 0.727, 6.474], [7.512, 0.935, 11.068], [8.919, 4.444, 7.164], [8.658, 4.427, 8.782], [4.135, 9.626, 8.988], [6.278, 3.796, 10.214], [5.329, 8.833, 9.771], [8.836, 5.029, 10.279], [6.092, 4.233, 8.66], [1.244, 3.338, 12.726], [2.488, 2.455, 7.18], [8.942, 10.105, 8.54], [6.124, 3.7, 7.117], [1.508, 7.546, 6.402], [8.492, 1.073, 5.63], [7.362, 4.775, 10.939], [8.5, 0.12, 10.023], [9.142, 6.602, 10.258], [3.309, 4.565, 8.646], [6.03, 0.002, 5.529], [0.724, 1.404, 5.552], [4.771, 3.946, 10.82], [3.7, 2.389, 23.399], [5.45, 3.506, 23.68], [0.203, 4.916, 23.199], [5.443, 4.877, 25.149], [8.936, 6.195, 21.278], [8.922, 2.46, 19.758], [7.243, 5.117, 21.124], [7.202, 0.923, 24.79], [7.2, 10.166, 23.208], [8.736, 10.05, 16.435], [1.948, 10.126, 25.162], [5.552, 2.592, 19.575], [7.197, 7.64, 23.391], [3.873, 3.978, 19.432], [5.632, 3.576, 17.557], [0.834, 5.996, 12.853], [10.394, 0.189, 17.638], [3.774, 0.035, 21.0], [0.099, 4.994, 21.061], [0.189, -0.128, 21.09], [3.688, 4.917, 23.199], [5.918, 2.866, 15.406], [8.953, 3.504, 23.683], [8.946, 4.879, 25.15], [1.784, 8.943, 21.44], [5.489, 6.236, 21.482], [8.955, 10.127, 25.16], [5.45, 10.127, 25.163], [5.447, 8.757, 23.69], [3.814, 4.986, 21.15], [3.697, 10.165, 23.206], [3.79, 9.096, 19.614], [0.202, 2.39, 23.401], [3.693, 6.168, 24.784], [1.95, 3.507, 23.687], [7.182, -0.078, 21.067], [0.201, 10.167, 23.202], [0.196, 7.641, 23.394], [5.454, 2.07, 25.21], [1.942, 7.32, 25.214], [8.922, 3.695, 21.543], [5.457, 9.034, 21.595], [5.501, 3.694, 21.435], [3.701, 0.92, 24.79], [3.364, 6.662, 20.22], [7.35, 3.859, 19.473], [6.505, 9.693, 14.253], [1.952, 2.069, 25.217], [5.448, 7.317, 25.212], [10.544, 3.742, 19.535], [2.009, 1.0, 21.044], [7.195, 6.17, 24.779], [10.482, 1.116, 19.486], [7.192, 4.916, 23.195], [5.339, 7.652, 20.057], [8.948, 8.758, 23.686], [0.202, 0.918, 24.79], [4.006, 2.296, 15.03], [5.079, 6.881, 17.984], [1.963, 7.976, 19.563], [7.204, 2.391, 23.396], [8.943, 7.32, 25.211], [5.501, 1.104, 21.197], [0.576, 6.567, 19.881], [1.946, 8.758, 23.687], [3.695, 7.64, 23.4], [1.967, 4.099, 21.495], [0.158, 2.999, 15.549], [1.946, 4.878, 25.161], [8.951, 2.07, 25.217], [8.988, 9.053, 21.461], [0.196, 6.172, 24.784], [1.694, 0.739, 17.596], [8.254, 7.48, 17.414], [0.164, 9.179, 19.138], [8.946, 7.671, 19.671], [9.463, 7.882, 15.752], [8.174, 0.797, 14.462], [8.869, 1.073, 21.3], [4.164, 6.164, 13.212], [5.97, 1.131, 16.471], [1.769, 2.254, 14.35], [6.966, 9.052, 19.531], [4.036, 7.037, 15.631], [2.732, 0.008, 14.986], [2.617, 3.119, 17.224], [10.305, 9.818, 12.042], [1.91, 2.457, 19.206], [8.023, 2.806, 15.477], [3.707, 0.962, 16.858], [2.479, 7.247, 12.249], [5.442, 4.952, 15.404], [3.805, 4.752, 17.288], [7.037, 6.445, 19.577], [7.125, 5.469, 17.61], [6.489, 7.064, 14.416], [4.665, 0.456, 13.527], [1.346, 8.7, 13.512], [6.796, 9.959, 17.485], [4.025, 1.305, 19.145], [6.336, 1.874, 13.759], [9.34, 2.106, 17.611]]}, "run_times": ["melt and quench of 2 cells with the learned potential PET-MAD, 64 runs (174 atoms): 2,222 to 5,512 s each on 4 vCPUs (AMD EPYC, Intel Xeon).", "r²SCAN relaxation, 128 runs (174 atoms): 111 to 937 s each on 16 vCPUs (AMD EPYC, Intel Xeon).", "HSE06 single point, 4 runs (174 atoms): 446 to 554 s each on 16 vCPUs (AMD EPYC)."]}